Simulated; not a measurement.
{"formula": "Ra4Pd", "space_group": "P2/m", "property": "electric field gradients and quadrupole couplings", "method": {"name": "r²SCAN+rVV10", "program": "our DFT code", "known_error": "In our tests on 74 crystals, 83 quadrupole couplings of various elements lay typically 10% from the measured ones, and within 25% four times in five, though small ones can be far off."}, "notes": ["The gradients are for atoms at rest. Vzz is the tensor's principal value of largest size. A coupling is the size of eQVzz/h, for the isotope's tabulated quadrupole moment Q (Stone, IAEA, INDC(NDS)-0833, 2021). A site's number counts its element's sites in the structure's order.", "The gradient at Pd is what is left of large parts that cancel. In our repeats of gradients over 0.3 × 10²¹ V/m² that passed our other checks, our DFT code's and VASP's sizes differed by over a quarter at 3 of 36 sites of Pd and 12 of 55 of Pt.", "We haven't compared a gradient at Ra1 and Ra2 with measurement, so the known error doesn't cover it.", "The values leave out spin–orbit coupling.", "The remaining notes are on the crystal's structure and ground state.", "Nearly all the compounds of Ra from which the hull is built are copies of like elements' compounds, so a missing competing phase is likelier than usual."], "structure": {"cell": {"a": 7.706, "b": 4.757, "c": 7.897, "beta": 91.91}, "sites": [["Ra", "2m", 0.2563, 0, 0.6919], ["Ra", "2n", 0.2245, 0.5, 0.1781], ["Pd", "1a", 0, 0, 0]], "relaxed_in": "r²SCAN+rVV10", "starting_structure": "a guess, made by putting other elements into another crystal's structure, with its cell estimated from like compounds, by learned potentials and a fit to DFT's volumes"}, "values": {"sites": {"Ra1": {"Vzz_1e21_V_per_m2": -3.15, "asymmetry": 0.17}, "Ra2": {"Vzz_1e21_V_per_m2": 4.16, "asymmetry": 0.61}, "Pd": {"Vzz_1e21_V_per_m2": -1.89, "asymmetry": 0.39, "Vzz_axis": "at 82° to its shortest bond (to Ra)", "isotope": "105Pd", "quadrupole_coupling_size_MHz": 30.1, "highest_NQR_line_MHz": 8.78}}}, "ground_state": {"method": "r²SCAN+rVV10", "program": "our DFT code", "energy_above_hull_meV_per_atom": 0, "magnetic_order": "none"}, "notes_on_the_results": {"notes": ["By Löwdin's projections, Pd's d orbitals hold 9.46 electrons, and dxy + dx²−y² − (dxz + dyz)/2 − dz² is −0.01, with z along the axis of Vzz. These counts move charge from anions to cations, so they compare only between sites with like neighbours, and to about 0.03 electron. A positive imbalance makes Vzz more positive, but uneven p orbitals, which aren't counted, often outweigh it.", "At Ra1 and Ra2, a coarser mesh of k-points may change the gradient by up to a quarter, or by 0.04 × 10²¹ V/m² where it is small."]}, "run_times": {"this_property": ["Our DFT code, r²SCAN+rVV10 single point with electric field gradients, 2 runs (5 atoms): 23 s (648 k-points) and 51 s (1,408 k-points) on 16 vCPUs (Intel Xeon).", "Our DFT code, r²SCAN+rVV10 single point (5 atoms, 320 k-points): 27 s on 16 vCPUs (Intel Xeon).", "Together these used 27 vCPU-minutes."]}}